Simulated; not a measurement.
{"formula": "RhIr8", "space_group": "I4/mmm", "property": "orbital make-up of the electronic states", "method": {"name": "r²SCAN, with Löwdin's projections of the states", "program": "our DFT code", "known_error": "In our tests on 61 crystals, our DFT code and VASP agreed within 0.05 eV on a centre and 1 point on a share nine times in ten, but another choice of orbitals often changes a share by 10 to 60% of itself, and typically moves a centre by 0.1 eV, or by 0.3 for an early metal's d and 0.7 for a metal's p."}, "notes": ["Our DFT code projects the states on free atoms' orbitals, made orthogonal by Löwdin's method, and our own script averages over energy, so counts and shares are approximate.", "A shell's centre is the mean energy of the middle 80% of its filled states, over all its element's atoms, and its marks are the means around their 10% and 90% points. Its count includes its share of the bonds, so a formally empty shell has one too.", "Energies are from the Fermi level, and states are counted down to −12 eV. A shell may have gaps between its marks, so its centre is a mean and needn't be a level. Weight in a distant band can pull a mark far out, and the centre too.", "Densities of states are of both spins, and are converged to about 5%, except beside narrow peaks and in dips. Those at the Fermi level are averaged over about 0.1 eV, so beside a steep edge they take in its tail.", "The rest of the states lies in shells that aren't named, such as most elements' outer s, or in no orbital, as between the atoms. Most metals' empty p shells aren't projected on, so their neighbours' counts and shares take in part of that weight.", "These states are calculated without spin–orbit coupling, which would split Ir 5d."], "values": {"filled_shells": {"Rh 4d": {"electrons_per_atom": 8.2, "centre_eV": -3.39, "lower_mark_eV": -6.4, "upper_mark_eV": -0.9}, "Ir 5d": {"electrons_per_atom": 7.8, "centre_eV": -3.99, "lower_mark_eV": -7.0, "upper_mark_eV": -1.0}}, "states_at_the_fermi_level_per_eV_per_atom": 0.85, "mean_states_per_eV_per_atom_in_ranges_from_the_fermi_level": {"−1.5 to 0 eV": 0.88, "−0.3 to 0 eV": 0.81, "0 to 0.3 eV": 0.96, "0 to 1.5 eV": 1.08}, "shares_at_the_fermi_level_percent": {"Ir 5d": 85, "Rh 4d": 10, "the rest": 5}, "states_at_the_fermi_level_per_eV_per_atom_of_its_element": {"Rh 4d": 0.75, "Ir 5d": 0.82}}, "structure": {"cell": {"a": 8.144, "c": 3.839}, "sites": [["Rh", "2a", 0, 0, 0], ["Ir", "8h", 0.3324, 0.3324, 0], ["Ir", "8i", 0.3339, 0, 0]], "relaxed_in": "r²SCAN", "starting_structure": "a calculated one from the Alexandria database"}, "ground_state": {"method": "r²SCAN", "program": "our DFT code", "energy_above_hull_meV_per_atom": 0, "magnetic_order": "none"}, "notes_on_the_results": {"notes": ["Within 1.5 eV of the Fermi level the density of states, per eV and atom and averaged over about 0.1 eV, is highest (1.55) at +0.70 eV. Within 1.5 eV of the Fermi level it is lowest (0.48) at the upper end of that range."]}, "run_times": {"this_property": ["Our DFT code, r²SCAN single point with density of states (9 atoms, 10×10×10 k-mesh, 19×19×19 k-mesh for the density of states): 34 s on 16 vCPUs (AMD EPYC)."]}}